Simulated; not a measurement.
{"formula": "Na2BeB2O5", "space_group": "C2/c", "property": "dielectric response", "method": {"name": "r²SCAN perturbation theory, at 0 K", "program": "dft", "known_error": "In our tests against measurements, in r²SCAN, electronic permittivities of main-group and closed-shell compounds were typically 4% too high (65 crystals), and static ones under 20 were 4% off (85, mostly measured at room temperature)."}, "notes": ["The indices and the reflectance, at normal incidence, hold well below the gap and above the vibrations, and the polarisability is by Clausius and Mossotti's relation. A single permittivity is a mean over directions, and the single index and the reflectance follow from the mean electronic permittivity. The principal indices are listed lowest first, and the birefringence is their spread.", "Tensors have x along a and y in the plane of a and b, and a Born tensor is that of the atom at its site's listed position, with a row for each direction of the field. An element's sites are numbered in the structure's order.", "The listed frequencies are harmonic, at Γ and transverse, with each degenerate set given once. Stability away from Γ wasn't calculated.", "The remaining notes are on the crystal's structure and ground state.", "The gap in r²SCAN is typically 20 to 30% too narrow, by our tests."], "structure": {"cell": {"a": 5.782, "b": 8.143, "c": 8.868, "beta": 100.28}, "sites": [["Na", "8f", 0.0148, 0.1948, 0.0749], ["Be", "4e", 0, 0.7904, 0.25], ["B", "8f", 0.1652, 0.4928, 0.6768], ["O", "4e", 0, 0.4267, 0.25], ["O", "8f", 0.1559, 0.3277, 0.6588], ["O", "8f", 0.1697, 0.0888, 0.8722]], "relaxed_in": "r²SCAN", "starting_structure": "a measured one from the Crystallography Open Database"}, "values": {"static_permittivity": 5.51, "electronic_permittivity": 2.4, "ionic_permittivity": 3.1, "refractive_index": 1.55, "principal_refractive_indices": [1.484, 1.58, 1.585], "birefringence": 0.101, "reflectance_below_the_gap": 0.047, "electronic_polarisability_Å3_per_formula_unit": 7.81, "static_permittivity_tensor": [[5.59, 0, 0.43], [0, 6.1, 0], [0.43, 0, 4.83]], "electronic_permittivity_tensor": [[2.46, 0, -0.1], [0, 2.51, 0], [-0.1, 0, 2.24]], "born_charges_e": [{"site": "Na", "mean": 1.08, "tensor": [[1.06, 0.02, -0.02], [0.02, 1.07, -0.02], [0, 0.01, 1.11]]}, {"site": "Be", "mean": 1.83, "tensor": [[1.81, 0, 0.25], [0, 2.21, 0], [0.04, 0, 1.45]]}, {"site": "B", "mean": 1.97, "tensor": [[2.34, 0.24, -0.83], [0.39, 2.54, 0.08], [-0.74, 0.2, 1.04]]}, {"site": "O1", "mean": -1.52, "tensor": [[-2.17, 0, 0.89], [0, -1.35, 0], [0.81, 0, -1.04]]}, {"site": "O2", "mean": -1.56, "tensor": [[-1.33, -0.18, 0.18], [-0.26, -2.24, 0.04], [0.19, -0.02, -1.09]]}, {"site": "O3", "mean": -1.65, "tensor": [[-1.89, 0.65, 0.1], [0.62, -1.8, -0.01], [0.13, -0.01, -1.26]]}], "infrared_active_frequencies_cm-1": [140, 141, 167, 182, 188, 204, 227, 258, 265, 353, 376, 401, 474, 498, 570, 681, 691, 730, 735, 769, 808, 892, 1025, 1187, 1305, 1361, 1383], "permittivity_that_each_adds": [0.01, 0.03, 0.41, 0.07, 0.67, 0.41, 0.0, 0.35, 0.0, 0.0, 0.0, 0.02, 0.02, 0.03, 0.01, 0.12, 0.09, 0.13, 0.13, 0.08, 0.08, 0.0, 0.01, 0.22, 0.02, 0.03, 0.14], "other_optical_frequencies_cm-1": [97, 101, 131, 165, 172, 172, 189, 189, 212, 227, 238, 250, 352, 366, 404, 478, 498, 570, 689, 693, 736, 749, 765, 846, 887, 1026, 1231, 1297, 1367, 1382], "highest_polar_longitudinal_frequency_cm-1": 1517}, "ground_state": {"method": "r²SCAN", "program": "dft", "energy_above_hull_meV_per_atom": 0, "magnetic_order": "none"}, "notes_on_the_results": {"notes": ["Of the 3.10 that the ions add to the mean permittivity, 0.67 comes from the vibration at 188 cm⁻¹ (kinetic energy 68% Na and 24% O), 0.41 from that at 167 cm⁻¹ (47% O and 45% Na) and 0.41 from that at 204 cm⁻¹ (66% O and 31% Na). The polar vibrations' mean frequency, weighted by what each adds and taken over inverse squares, is 240 cm⁻¹.", "The lowest optical vibration's kinetic energy is 64% O, 17% B and 11% Na, and the highest one's 77% B and 21% O.", "The structure's symmetry forbids piezoelectricity."]}, "run_times": {"this_property": ["r²SCAN DFPT Γ-point phonons, permittivity and Born charges with their ground state (20 atoms, 42 k-points, further k-points of its own for the field's response): 41 s on 16 vCPUs (Intel Xeon)."]}}